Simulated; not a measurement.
{"formula": "Na3Mg2IrO6", "space_group": "C2/m", "property": "refractive index and optical absorption", "method": {"name": "r²SCAN by independent particles, moved to HSE06's gap, without excitons, local fields, phonons or spin–orbit coupling", "program": "dft", "known_error": "In our test on PbTe, whose gap spin–orbit coupling nearly closes, this method falsely made it a solar cell of 28% efficiency."}, "notes": ["Spin–orbit coupling, which is left out, may change the gap and this spectrum.", "The onsets share the error of HSE06's gap. In our one test on a magnet of a 4d or 5d metal HSE06's gap was about 2 eV wider than the measured one, and in 44 magnetic insulators of 3d metals it missed by 0.7 eV on average.", "The remaining notes are on the crystal's structure and ground state.", "The ground state's two gaps alone don't show whether spin–orbit coupling has inverted the bands.", "With spin–orbit coupling a gap in r²SCAN is usually too narrow, unless the bands are inverted, so it needn't be nearer the real one than the gap without.", "The magnetic orders were compared without spin–orbit coupling, which is strong on Ir, and can change which is lowest.", "r²SCAN can choose the wrong magnetic order, or give one to a crystal that really has none."], "caution": "Some of these results are doubtful; see the notes after them.", "structure": {"cell": {"a": 5.253, "b": 9.212, "c": 5.588, "beta": 108.35}, "sites": [["Na", "2a", 0, 0, 0], ["Na", "4g", 0, 0.3291, 0], ["Mg", "4h", 0, 0.1694, 0.5], ["Ir", "2d", 0, 0.5, 0.5], ["O", "4i", 0.2546, 0, 0.6995], ["O", "8j", 0.2281, 0.3393, 0.7052]], "relaxed_in": "r²SCAN", "starting_structure": "a calculated one from the Open Quantum Materials Database"}, "values": {"refractive_index_at_long_wavelengths": 2.45, "electronic_permittivity": 6.17, "refractive_index_at_589_nm": 1.02, "refractive_index_at_589_nm_by_polarisation": {"along b": 0.1, "along a": 0.24, "perpendicular to the ab plane": 2.72}, "birefringence_at_long_wavelengths": 0.938, "birefringence_at_589_nm": 2.618, "abbe_number": null, "onset_of_direct_absorption_at_1_per_μm_eV": 1.58, "onset_above_band_gap_eV": 0.01, "onset_of_direct_absorption_at_10_per_μm_eV": 1.6, "direct_absorption_at_589_nm_per_μm": null, "efficiency_of_an_ideal_solar_cell_0.5_μm_thick_by_direct_absorption_percent": 28.9}, "ground_state": {"method": "r²SCAN", "program": "dft", "energy_above_hull_meV_per_atom": 1, "magnetic_order": "antiferromagnetic"}, "notes_on_the_results": {"notes": ["Spin–orbit coupling takes much of r²SCAN's gap, so this spectrum, which lacks it, may be far from the real one.", "Every transition is moved up by 1.30 eV, which makes the least direct gap 1.58 eV, as in HSE06. That is also its band gap, to within 0.02 eV.", "The transition across r²SCAN's least direct gap is weak: its Kane energy 2|p|²/m is 0.10 eV, as a mean over polarisations. No transition at that point up to 3.0 eV higher has a mean Kane energy of 1 eV. But absorption is strong just above that gap, so the transition across the least direct gap doesn't describe the edge.", "Some polarisation reaches 1 per μm at 1.58 eV, and at 2.06 eV all of them do, a spread of 0.48 eV. The first polarisation lies along b and the last nearly perpendicular to the ab plane, 90° apart.", "Up to 9 eV, the mean ε₂, smoothed by 0.1 eV, has 5 peaks, of which the lowest in energy and the most prominent are 16 at 1.7 eV, 3.3 at 4.3 eV, 1.1 at 5.9 eV and 5.5 at 7.3 eV.", "Light of 589 nm lies above the direct gap, so the index there is the real part of a complex one, which we haven't tested and which can change fast with the wavelength. The mean index doesn't rise from 656 nm to 486, where it is 2.45 and 1.53, so it has no Abbe number.", "The mean indices, the absorption, its onsets and the efficiency are from n and k averaged over the three principal polarisations, whose permittivities are the eigenvalues of the complex tensor. The electronic permittivity is the mean of those eigenvalues in the static limit, and so needn't be the mean index squared. At 589 nm the three polarisations have indices of 0.10, 0.24 and 2.72, and coefficients 4πk/λ of 53, 38 and 10 per μm. The onsets that are given for single polarisations are for linear ones, which needn't be these. Where the polarisations differ much, a real film or powder can be far from their mean, depending on its grains' size and orientation. For the first polarisation, ε₁ is negative, and a flat face would reflect 95% of the light, so the coefficient says how fast light dies away inside the crystal, and not how much of a beam is absorbed. For the second polarisation, ε₁ is negative, and a flat face would reflect 80% of the light, so the coefficient says how fast light dies away inside the crystal, and not how much of a beam is absorbed. No mean absorption is given at that wavelength, since at least one polarisation both absorbs and has a negative ε₁, with a reflectance of over 90%, so its coefficient is no fair measure of its absorption. Strong transitions at lower photon energies push at least one polarisation's ε₁ near or below zero there. Local fields and those transitions' lifetimes would move and weaken that resonance, so the values at this wavelength are only rough.", "Sunlight (AM1.5G) offers 26.5 mA/cm² above the band gap of 1.57 eV, of which a film 500 nm thick on a mirror, with no reflection at its front, absorbs 24.7. With only the radiative loss of a perfect absorber with that gap, a film's efficiency would be 28.9%. That is as uncertain as the absorption near the edge.", "The shift exceeds the gap that it corrects, so the strength of the absorption near the edge is uncertain. Where that absorption is strong, the index is uncertain too, even at long wavelengths. In a magnet one shift for all transitions is crude, and those within an ion's own shell, which colour many such crystals, are missing. If p, d or f levels of Ir form a band edge, spin–orbit coupling mixes them, which can brighten a weak or forbidden transition, though not one that parity forbids, and can shrink the spread between polarisations.", "HSE06 can hold up moments and open a false gap in a compound of a 4d or 5d metal that is really a metal, as many ruthenates and molybdates are.", "The remaining notes are on the crystal's structure and ground state.", "Without a U, the gap in r²SCAN of a compound with moments on an open d shell can be several times too narrow.", "By the formula's charges, its Ir has four 5d electrons, and in an octahedron spin–orbit coupling usually leaves such an ion with no moment (J = 0). So the real crystal may well have no moments on Ir, and no order of them. In our tests K₂OsBr₆ and Ba₂YIrO₆ kept their moments even with the coupling, though both are really non-magnetic (Warzanowski et al., doi:10.1103/PhysRevB.108.125120, 2023; and Hammerath et al., arXiv:1707.06027, 2017)."]}, "run_times": {"this_property": ["HSE06 single point with band energies (24 atoms, 30 k-points, bands at 10 k-points, spin-polarised): 47 s on 16 vCPUs (AMD EPYC).", "r²SCAN single point with independent-particle optics (24 atoms, 144 k-points, 171 bands, k·p interpolation between the k-points, spin-polarised): 1.7 min on 16 vCPUs (AMD EPYC).", "r²SCAN single point with independent-particle optics (24 atoms, 144 k-points, 1 k-point for the optics, 38 empty bands, spin-polarised): 16 s on 16 vCPUs (AMD EPYC).", "Together these used 44 vCPU-minutes."]}}